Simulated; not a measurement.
{"formula": "LaPt5Si2", "space_group": "Immm", "property": "plasma frequency and Fermi velocity", "method": {"name": "r²SCAN", "program": "The DFT code and BoltzTraP2 26.3.1", "known_error": "In our tests on 28 metals, its plasma frequencies missed the measured ones by 13% in the median and were mostly too high, most of all in the magnets Fe and FeSn, at 1.7 and 2.6 times the measured."}, "notes": ["BoltzTraP2 interpolated the bands from 645 irreducible k-points. The sums over the Fermi surface are at 300 K, without spin–orbit coupling. The plasma frequency is Drude's, unscreened. All electrons are taken to have one mean free path λ, which isn't calculated. Correlations that make electrons heavier are left out."], "structure": {"cell": {"a": 3.993, "b": 7.007, "c": 9.751}, "sites": [["La", "2a", 0, 0, 0], ["Pt", "2d", 0.5, 0, 0.5], ["Pt", "8l", 0, 0.1984, 0.3491], ["Si", "4j", 0.5, 0, 0.2562]], "relaxed_in": "r²SCAN", "starting_structure": "a calculated one from the Open Quantum Materials Database"}, "values": {"plasma_frequency_eV": 3.52, "rms_fermi_velocity_1e5_m_per_s": 4.53, "resistivity_times_mean_free_path_1e-16_ohm_m2": 20.0, "lowest_plasma_frequency_eV": 3.28, "highest_plasma_frequency_eV": 3.93, "resistivity_times_mean_free_path_along_best_axis_1e-16_ohm_m2": 15.7, "resistivity_times_mean_free_path_along_worst_axis_1e-16_ohm_m2": 24.4}, "ground_state": {"method": "r²SCAN", "program": "dft", "energy_above_hull_meV_per_atom": 67, "magnetic_order": "none"}, "notes_on_the_results": {"notes": ["The plasma frequency is 3.93 eV along b, 3.31 along c and 3.28 along a, with a root mean square of 3.52. On their own k-mesh, these sums have 0.39 states per eV and atom at the Fermi level.", "The resistivity times λ is 15.7 × 10⁻¹⁶ Ω m² along b, 22.2 along a and 24.4 along c, with a harmonic mean of 20.0."]}, "run_times": {"this_property": ["r²SCAN single point with band energies (8 atoms, 320 k-points, bands at 98 k-points): 19 s on 4 vCPUs (AMD EPYC).", "r²SCAN single point with band energies, 4 runs (8 atoms, 320 k-points): from 12 s (bands at 268 k-points) to 19 s (bands at 645 k-points) on 16 vCPUs (AMD EPYC), summing to 56 s.", "BoltzTraP2, band interpolation and Boltzmann transport, 3 runs (8 atoms, 5 bands): from 4 s (98 irreducible k-points) to 6 s (645 irreducible k-points) on 4 vCPUs (Intel Xeon), summing to 14 s.", "Together these used 17 vCPU-minutes."]}}